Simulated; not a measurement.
{"formula": "BaMg2Zn6", "space_group": "Immm", "property": "relaxed structure and formation energy", "method": {"name": "r²SCAN", "program": "dft", "known_error": "On alloys and other crystals with few anions or none in our tests, it missed measured formation enthalpies by 0.05 eV per atom and volumes by 1.5% on average. Its competing phases and elements may have used any of our builds. Put on one zero, their energies agreed within 0.13 meV per atom in nine of ten, but about one magnetic run in fifty ended in another state."}, "notes": ["A learned potential took the relaxation's first steps, and DFT finished it. No distortion of lower symmetry was looked for, except any that an order of spins or orbitals brings, so the crystal may be unstable against one.", "The hull is built from a list of measured and predicted phases of these elements, in the same method. Most of those were relaxed by a learned potential and then loosely by DFT, which in a few left the potential's cell as it was.", "The states at the Fermi level are averaged over about 0.1 eV.", "A label such as Zn1 counts that element's sites, in the structure's order.", "The formation energy is relative to bcc Ba, hcp Mg and hcp Zn.", "Our list of phases has no other structure of this formula, so none was compared."], "values": {"formation_energy_eV_per_atom": -0.133, "energy_above_hull_meV_per_atom": 84, "cohesive_energy_eV_per_atom": 1.72, "band_gap_eV": 0.0, "states_at_fermi_level_per_eV_per_atom": 0.42, "unenhanced_sommerfeld_coefficient_mJ_per_K2_per_mol_of_atoms": 0.99, "density_g_per_cm3": 5.0, "volume_Å3_per_atom": 21.35, "magnetic_order": "none", "dimensions_of_bonding": 3, "is_polar": false, "nearest_neighbours_Å": {"Zn–Zn": 2.47, "Mg–Zn": 2.8, "Ba–Zn": 3.38}, "neighbours": {"Ba": "8 Zn (4 at 3.38 and 4 at 3.54 Å)", "Mg": "10 Zn (4 at 2.80, 2 at 2.82 and 4 at 3.03 Å) and 1 Mg at 3.25 Å", "Zn1": "3 Zn at 2.47 Å, 4 Mg at 3.03 Å and 2 Ba at 3.38 Å", "Zn2": "4 Zn (1 at 2.47, 2 at 2.52 and 1 at 2.90 Å), 3 Mg (2 at 2.80 and 1 at 2.82 Å) and 1 Ba at 3.54 Å"}, "lowest_mixture_of_other_formulas": [{"formula": "BaMg4Zn9", "space_group": "I4/mcm", "share_of_atoms": 0.486, "formation_energy_eV_per_atom": -0.204, "structure_is_by_analogy": true}, {"formula": "BaZn5", "space_group": "Cmcm", "share_of_atoms": 0.403, "formation_energy_eV_per_atom": -0.26, "structure_is_from": "the Materials Project"}, {"formula": "BaMg9Zn2", "space_group": "I4_1/amd", "share_of_atoms": 0.111, "formation_energy_eV_per_atom": -0.113, "structure_is_from": "Alexandria"}], "energy_above_that_mixture_meV_per_atom": 84}, "structure": {"cell": {"a": 4.485, "b": 7.537, "c": 11.372}, "sites": [["Ba", "2a", 0, 0, 0], ["Mg", "4j", 0.5, 0, 0.3573], ["Zn", "4h", 0, 0.1638, 0.5], ["Zn", "8l", 0, 0.1926, 0.2835]], "relaxed_in": "r²SCAN", "before_relaxation": {"source": "a calculated one from the Alexandria database", "space_group": "Immm", "cell": {"a": 4.532, "b": 7.597, "c": 11.551}, "sites": [["Ba", "2a", 0, 0, 0], ["Mg", "4j", 0.5, 0, 0.3597], ["Zn", "4h", 0, 0.1667, 0.5], ["Zn", "8l", 0, 0.1898, 0.2817]]}}, "notes_on_the_results": {"notes": ["No lower state came from starting with parallel spins."]}, "run_times": {"relaxation_and_ground_state": ["The learned potential PET-MAD, first guess at the structure, which DFT may not use (9 atoms): 15 s on 4 vCPUs (AMD EPYC).", "r²SCAN single point, 5 runs (9 atoms): from 9 s (192 k-points, light settings) to 22 s (540 k-points) on 4 vCPUs (AMD EPYC), summing to 76 s.", "r²SCAN relaxation, 2 runs (9 atoms): 8 s (288 k-points, 5 steps) and 12 s (540 k-points, 4 steps) on 16 vCPUs (AMD EPYC).", "r²SCAN single point with band energies (9 atoms, 288 k-points, bands at 193 k-points): 14 s on 16 vCPUs (AMD EPYC).", "Together these used 15 vCPU-minutes."]}}